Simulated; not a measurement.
{"formula": "C18H11BF2N2O2", "space_group": "P2_1", "property": "effective masses", "method": {"name": "r²SCAN+rVV10 without spin–orbit coupling or phonons, as the bare bands' conductivity masses, averaged over each edge's carriers at 300 K", "program": "The DFT code and BoltzTraP2 26.3.1", "known_error": "We have no test on crystals of molecules or on bands as narrow as its electrons', whose masses depend strongly on the functional, and whose real carriers often hop as small polarons."}, "notes": ["A carrier's mass is the harmonic mean over directions.", "The distance to the next band is the least at one k-point, among the states within 0.1 eV of the edge.", "Values are capped at 50 mₑ. A heavier mass is only rough, and the interpolation's noise can make it far too light.", "Coordinates of k are in the reciprocal axes of the conventional cell."], "caution": "Some of these results are doubtful; see the notes after them.", "structure": {"cell": {"a": 7.337, "b": 9.749, "c": 9.728, "beta": 94.12}, "sites": [["C", "2a", 0.0148, 0, 0.3982], ["C", "2a", 0.0458, 0.223, 0.3504], ["C", "2a", 0.0849, 0.6645, 0.7448], ["C", "2a", 0.1095, 0.1193, 0.4396], ["C", "2a", 0.1138, 0.9939, 0.8529], ["C", "2a", 0.1612, 0.8641, 0.9025], ["C", "2a", 0.1631, 0.0869, 0.9596], ["C", "2a", 0.1709, 0.7232, 0.8641], ["C", "2a", 0.2416, 0.0138, 0.0717], ["C", "2a", 0.2685, 0.6553, 0.9748], ["C", "2a", 0.2925, 0.5186, 0.0064], ["C", "2a", 0.3281, 0.7565, 0.0865], ["C", "2a", 0.3378, 0.5865, 0.2508], ["C", "2a", 0.3536, 0.4861, 0.1477], ["C", "2a", 0.38, 0.5541, 0.3884], ["C", "2a", 0.4162, 0.3553, 0.1863], ["C", "2a", 0.4477, 0.4244, 0.4236], ["C", "2a", 0.4671, 0.3252, 0.3225], ["H", "2a", 0.0232, 0.8979, 0.4409], ["H", "2a", 0.0546, 0.0198, 0.7516], ["H", "2a", 0.0938, 0.3274, 0.3479], ["H", "2a", 0.1446, 0.1965, 0.9558], ["H", "2a", 0.2121, 0.1281, 0.5243], ["H", "2a", 0.2953, 0.0475, 0.172], ["H", "2a", 0.3612, 0.6314, 0.4661], ["H", "2a", 0.4232, 0.2774, 0.1075], ["H", "2a", 0.4766, 0.7715, 0.0984], ["H", "2a", 0.4839, 0.4014, 0.531], ["H", "2a", 0.4827, 0.7236, 0.6507], ["B", "2a", 0.2546, 0.4301, 0.7695], ["O", "2a", 0.2569, 0.4158, 0.9223], ["O", "2a", 0.2733, 0.715, 0.2185], ["N", "2a", 0.1016, 0.5266, 0.712], ["N", "2a", 0.2389, 0.8795, 0.0363], ["F", "2a", 0.2286, 0.3007, 0.7152], ["F", "2a", 0.4232, 0.485, 0.7383]], "relaxed_in": "r²SCAN+rVV10", "starting_structure": "a measured one from the Crystallography Open Database"}, "values": {"electron_mass_mₑ": 11, "electron_masses_by_direction_mₑ": {"at 4° from [101]": 4.8, "along b": 18, "at 20° from [10−1]": "over 50"}, "electron_density_of_states_mass_mₑ": 11, "effective_density_of_conduction_states_at_300_K_per_cm3": 8.7e+20, "conduction_bottom_at": "near k = (0.23, 0, −0.29)", "distance_to_the_next_conduction_band_eV": 0.0, "hole_mass_mₑ": 3.0, "hole_masses_by_direction_mₑ": {"along b": 1.6, "along a": 2.5, "normal to the ab plane": "over 50"}, "hole_density_of_states_mass_mₑ": 3.9, "effective_density_of_valence_states_at_300_K_per_cm3": 1.9e+20, "valence_top_at": "zone-boundary point k = (0, 0, 0.5)", "distance_to_the_next_valence_band_eV": 0.13}, "ground_state": {"method": "r²SCAN+rVV10", "program": "dft", "energy_above_hull_meV_per_atom": 261, "magnetic_order": "none"}, "notes_on_the_results": {"notes": ["Electrons, whose edge lies at a point near k = (0.23, 0, −0.29): 4.75 mₑ at 4° from [101], 18.3 along b and 56 at 20° from [10−1], with a harmonic mean of 10.6. Their density-of-states mass, with all bands and valleys, is 10.6 mₑ. At the edge's own wavevector, the next band lies 0.08 eV higher. Among the states within 0.1 eV of the edge, that vertical distance falls to zero.", "Holes, whose edge lies at the zone-boundary point k = (0, 0, 0.5): 1.65 mₑ along b, 2.46 along a and 1100 normal to the ab plane, with a harmonic mean of 2.96. Their density-of-states mass, with all bands and valleys, is 3.87 mₑ. At the edge's own wavevector, the next band lies 0.31 eV lower. Among the states within 0.1 eV of the edge, that vertical distance falls to about 0.13 eV.", "HSE06 puts the conduction bottom at zone-boundary point k = (0.5, 0, −0.5), so the electrons' masses may differ from these.", "The remaining notes are on the crystal's structure and ground state.", "In our tests on crystals of molecules, so narrow a gap in r²SCAN+rVV10 was typically 25 to 40% narrower than HSE06's, which may itself be too narrow."]}, "run_times": {"this_property": ["r²SCAN+rVV10 single point with band energies, 6 runs (72 atoms, 16 k-points): from 19 s (bands at 2 k-points) to 3.3 min (bands at 320 k-points) on 16 vCPUs (Intel Xeon), summing to 12 min.", "BoltzTraP2, band interpolation and Boltzmann transport (72 atoms, 6 bands, 410 irreducible k-points): 5 s on 4 vCPUs (Intel Xeon).", "Together these used 3.3 vCPU-hours."]}}